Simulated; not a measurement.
{"formula": "ScRuAs", "space_group": "Ima2", "property": "electric field gradients and quadrupole couplings", "method": {"name": "r²SCAN", "program": "dft", "known_error": "In our tests on 74 crystals, 83 quadrupole couplings of various elements lay typically 10% from the measured ones, and within 25% four times in five, though small ones can be far off."}, "notes": ["The gradients are for atoms at rest. Vzz is the tensor's principal value of largest size. A coupling is the size of eQVzz/h, for the isotope's tabulated quadrupole moment Q (Stone, IAEA, INDC(NDS)-0833, 2021). A site's number counts its element's sites in the structure's order."], "structure": {"cell": {"a": 7.489, "b": 11.56, "c": 6.7}, "sites": [["Sc", "4b", 0.25, 0.0014, 0], ["Sc", "4b", 0.25, 0.214, 0.372], ["Sc", "4b", 0.25, 0.697, 0.8906], ["Ru", "4a", 0, 0, 0.3459], ["Ru", "8c", 0.0207, 0.6222, 0.2113], ["As", "4b", 0.25, 0.0182, 0.5921], ["As", "8c", 0.0015, 0.6668, 0.5887]], "relaxed_in": "r²SCAN", "starting_structure": "a guess, made by putting other elements into another crystal's structure, and relaxing or resizing it with learned potentials"}, "values": {"sites": {"Sc1": {"Vzz_1e21_V_per_m2": -1.8, "asymmetry": 0.72, "isotope": "45Sc", "quadrupole_coupling_size_MHz": 9.55, "highest_NQR_line_MHz": 1.93}, "Sc2": {"Vzz_1e21_V_per_m2": 0.93, "asymmetry": 0.49, "isotope": "45Sc", "quadrupole_coupling_size_MHz": 4.92, "highest_NQR_line_MHz": 1.03}, "Sc3": {"Vzz_1e21_V_per_m2": -2.32, "asymmetry": 0.64, "isotope": "45Sc", "quadrupole_coupling_size_MHz": 12.3, "highest_NQR_line_MHz": 2.53}, "Ru1": {"Vzz_1e21_V_per_m2": -1.61, "asymmetry": 0.19, "isotope": "101Ru", "quadrupole_coupling_size_MHz": 17.9, "highest_NQR_line_MHz": 5.33}, "Ru2": {"Vzz_1e21_V_per_m2": 1.83, "asymmetry": 0.5, "isotope": "101Ru", "quadrupole_coupling_size_MHz": 20.4, "highest_NQR_line_MHz": 5.85}, "As1": {"Vzz_1e21_V_per_m2": -4.16, "asymmetry": 0.75, "Vzz_axis": "along a", "isotope": "75As", "quadrupole_coupling_size_MHz": 31.3, "highest_NQR_line_MHz": 17.0}, "As2": {"Vzz_1e21_V_per_m2": -7.17, "asymmetry": 0.06, "Vzz_axis": "along a", "isotope": "75As", "quadrupole_coupling_size_MHz": 53.9, "highest_NQR_line_MHz": 27.0}}}, "ground_state": {"method": "r²SCAN", "program": "dft", "energy_above_hull_meV_per_atom": 0, "magnetic_order": "none"}, "notes_on_the_results": {"notes": ["By Löwdin's projections, As1's p orbital along the axis of Vzz holds 1.20 electrons, and the two across it 1.21 each on average; As2's p orbital along the axis of Vzz holds 1.38 electrons, and the two across it 1.29 each on average. These counts move charge from anions to cations, so they compare only between sites with like neighbours, and to about 0.03 electron. In our tests an imbalance of under 0.2 electron followed the gradient poorly.", "At Sc1, Sc2, Sc3, Ru1 and Ru2, a coarser mesh of k-points may change the gradient by up to a quarter, or by 0.04 × 10²¹ V/m² where it is small."]}, "run_times": {"this_property": ["r²SCAN single point with electric field gradients, 2 runs (18 atoms): 52 s (300 k-points) and 99 s (720 k-points) on 16 vCPUs (Intel Xeon).", "r²SCAN single point (18 atoms, 300 k-points): 44 s on 16 vCPUs (Intel Xeon).", "Together these used 52 vCPU-minutes."]}}